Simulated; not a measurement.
{"formula": "TiVO4", "space_group": "P2_1/c", "property": "magnetic ground state among collinear orders", "method": {"name": "r²SCAN+U (U = 1.4 eV on Ti and 1 eV on V)", "program": "dft", "known_error": "On oxides and halides with a U in our tests, it told rightly whether a magnet has a net moment or is an antiferromagnet in 158 of 184, missed measured ordered moments by 0.3 μB on average, and gave an order to 10 of 11 that really have none. Its competing phases and elements may have used one too. Put on one zero, their energies agreed within 0.13 meV per atom in nine of ten, but about one magnetic run in fifty ended in another state."}, "notes": ["The moments are spins alone, and a site's is that within a sphere whose radius is about 0.4 of its atom's shortest bond.", "A label such as O2 counts that element's sites, in the structure's order.", "A U can give moments to a compound with one d electron that really has none, as it does the metal SrVO₃, and VO₂, whose ions really pair."], "caution": "Some of these results are doubtful; see the notes after them.", "values": {"magnetic_order": "antiferromagnetic", "kind_of_order_is_decided_in_this_method": true, "net_moment_μB_per_formula_unit": 0.0, "site_moments_μB": {"V": [0.82, -0.82], "O2": [0.03, -0.03]}, "list_of_orders": [{"order": "the ground state's order (spins opposed in none of the V–V pairs at 3.53 Å, none at 4.52 Å and half at 5.41 Å)", "energy_meV_per_magnetic_atom": -2.1}, {"order": "parallel spins", "energy_meV_per_magnetic_atom": 0}, {"order": "spins opposed in 1/4 of the V–V pairs at 3.53 Å, half at 4.52 Å and half at 5.41 Å", "energy_meV_per_magnetic_atom": 3.1}, {"order": "spins opposed in half of the V–V pairs at 3.53 Å, none at 4.52 Å and half at 5.41 Å", "energy_meV_per_magnetic_atom": 4.9}, {"order": "spins opposed in all of the V–V pairs at 3.53 Å, none at 4.52 Å and half at 5.41 Å", "energy_meV_per_magnetic_atom": 11.8}]}, "structure": {"cell": {"a": 5.413, "b": 4.524, "c": 5.413, "beta": 113.52}, "sites": [["Ti", "2a", 0, 0, 0], ["V", "2d", 0.5, 0, 0.5], ["O", "4e", 0.1523, 0.1946, 0.3472], ["O", "4e", 0.3525, 0.705, 0.6488]], "relaxed_in": "r²SCAN+U (U = 1.4 eV on Ti and 1 eV on V)", "starting_structure": "a calculated one from the Alexandria database"}, "ground_state": {"method": "r²SCAN+U", "program": "dft", "energy_above_hull_meV_per_atom": 20}, "notes_on_the_results": {"notes": ["By their coarse meshes of k-points, the list's energies can be several meV off.", "Another structure of this formula, one from Alexandria in space group C2/m, lies 15 meV per atom below the crystal.", "Spins are parallel out to 4.52 Å, and opposed in half of the V–V pairs at 5.41 Å and in all at 5.48 Å. The spins form alternating (100) layers, 5.0 Å apart.", "This is the lowest state found from 12 collinear starts. The list's distances and energies, per V, are from rougher runs with fewer k-points, on the structure relaxed from parallel spins. With the full k-points, and relaxed only where that promised a gain, this state lies 2.1 meV per V below parallel spins. Relaxing this order promised next to no gain, so its structure is the one to which the parallel start relaxed. The list leaves out further states, from +5.1 up.", "The electrons with a U may settle in several states, and this is the lowest that a search found in this cell."]}}